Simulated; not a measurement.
{"formula": "Pd9CuSb2", "space_group": "P4/mmm", "property": "Mössbauer parameters", "of": {"nucleus": "121Sb"}, "method": {"name": "r²SCAN", "program": "dft", "known_error": "In our tests its isomer shifts missed 16 measured ones by 0.5 mm/s on average, and its quadrupole couplings missed 83 measured ones of various elements, three of them Sb's, by 10% in the median."}, "notes": ["The parameters are for atoms at rest. Velocities are for the γ ray of 37.13 keV. The coupling is eQVzz, for the ground level's tabulated quadrupole moment Q of −543 mb (Stone, IAEA, INDC(NDS)-0833, 2021).", "The isomer shift is against InSb, from the density at the nucleus by a straight line that is fitted to the measured shifts of 16 sites. In our tests that line put InSb itself at +0.47 mm/s, and not at zero. How well it ranks similar crystals hasn't been tested.", "Spin–orbit coupling is left out, which can move the gradients at and beside Sb. In our tests it moved some heavy elements' by next to nothing, and Bi's in Bi₂Se₃ by over half."], "caution": "Some of these results are doubtful; see the notes after them.", "values": {"sites": {"Sb": {"isomer_shift_mm_per_s": 0.57, "quadrupole_coupling_mm_per_s": 0.72, "Vzz_1e21_V_per_m2": -1.64, "asymmetry": 0, "Vzz_axis": "along c"}}}, "structure": {"cell": {"a": 3.982, "c": 11.759}, "sites": [["Pd", "1a", 0, 0, 0], ["Pd", "2e", 0, 0.5, 0.5], ["Pd", "2g", 0, 0, 0.3327], ["Pd", "4i", 0, 0.5, 0.1584], ["Cu", "1c", 0.5, 0.5, 0], ["Sb", "2h", 0.5, 0.5, 0.3198]], "relaxed_in": "r²SCAN", "starting_structure": "a calculated one from the Alexandria database"}, "ground_state": {"method": "r²SCAN", "program": "dft", "energy_above_hull_meV_per_atom": 36, "magnetic_order": "none"}, "notes_on_the_results": {"notes": ["At Sb, a coarser mesh of k-points changes the quadrupole coupling by 0.04 mm/s.", "By Löwdin's projections, Sb's valence shell holds 1.62 s and 3.09 p electrons, of which the p orbital along the axis of Vzz holds 1.04 electrons, and the two across it 1.02 each on average. These counts move charge from anions to cations, so they compare only between sites with like neighbours, and to about 0.03 electron. In our tests an imbalance of under 0.2 electron followed the gradient poorly. In a few test crystals an s electron was worth about −19 mm/s of shift, and a p electron +1."]}, "run_times": {"this_property": ["r²SCAN single point with electric field gradients (12 atoms, 1,014 k-points): 14 s on 16 vCPUs (AMD EPYC).", "r²SCAN single point with electric field gradients (12 atoms, 486 k-points): 27 s on 4 vCPUs (AMD EPYC).", "r²SCAN single point (12 atoms, 486 k-points): 35 s on 4 vCPUs (AMD EPYC).", "Together these used 7.9 vCPU-minutes."]}}